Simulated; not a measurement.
{"series": "Loss of a proton from Ce(III) with 2 × L, at a net charge of −1", "what_changes": "the ligand L", "about": "These values are gathered from the members' own records, and the series may have further members that aren't given here. A pair of members is compared in the methods that have both. The methods disagree on it if two put it in opposite orders, each by more than any stated margin, and it's otherwise too close to tell if one is within that margin. Signs are counted likewise. A percentage is null where the mean size is within the margin. Agreement between methods doesn't show that they're right.", "quantities": [{"quantity": "pKa, with 12 outer waters", "methods_and_checks": ["Single points in def2-TZVPD and SMD water, with any CCSD(T) in a local approximation (DLPNO) and near its basis limit, on B3LYP-D4's structures and vibrations of the lowest forms that a learned potential proposed, at 25 °C. Any CCSD(T) has ωB97M-V's outer waters. All methods share their arrangements, which scatter by about 6 kJ/mol a solute, so small differences between members may be chance. Against 183 pKa values of complexes and oxoacids that were measured, or follow from measured constants, ωB97M-V's values with 12 outer waters were 1.6 powers of ten off on average (26% of their mean size), with a mean error of −0.3. The other methods' average misses were: PBE0-D3(BJ) 2.2, r²SCAN-D4 2.6, CCSD(T) 2.1 (on 81). Between like-charged cases that differ only in the ion or the ligand, the 1548 changes were off by 55% of their measured mean size, and 90% of the 1221 of a power of ten or more had the right sign. Within one oxidation state, the 563 changes were off by 80% of their measured mean size, and 85% of the 362 of a power of ten or more had the right sign. The check of ωB97M-V, whose marks were 2 powers of ten, 50% and 85%, was missed. "], "members": [{"member": "catecholate", "note": "[Ce(C₆H₄O₂)₂(H₂O)₄]⁻ ⇌ [Ce(C₆H₄O₂)₂(OH)(H₂O)]²⁻ + 2 H₂O + H⁺.", "ωB97M-V": 14.6, "PBE0-D3(BJ)": 9.6, "r²SCAN-D4": 11.1}, {"member": "malonate", "note": "[Ce(C₃H₂O₄)₂(H₂O)₄]⁻ ⇌ [Ce(C₃H₂O₄)₂(OH)(H₂O)₂]²⁻ + H₂O + H⁺.", "ωB97M-V": 13.6, "PBE0-D3(BJ)": 10.4, "r²SCAN-D4": 10.5}, {"member": "oxalate", "note": "[Ce(C₂O₄)₂(H₂O)₄]⁻ + H₂O ⇌ [Ce(C₂O₄)₂(OH)(H₂O)₄]²⁻ + H⁺.", "ωB97M-V": 12.1, "PBE0-D3(BJ)": 11.8, "r²SCAN-D4": 9.5}, {"member": "sulfate", "note": "[Ce(SO₄)₂(H₂O)₆]⁻ ⇌ [Ce(SO₄)₂(OH)(H₂O)₅]²⁻ + H⁺.", "ωB97M-V": 12.6, "PBE0-D3(BJ)": 10.8, "r²SCAN-D4": 11.3}], "agreement": {"margin": 0.5, "all methods": {"on_each_member's_sign": {"agree": 4, "disagree": 0}, "on_each_pair's_order": {"agree": 0, "disagree": 6}}, "PBE0-D3(BJ) against ωB97M-V": {"on_each_member's_sign": {"agree": 4, "disagree": 0}, "on_each_pair's_order": {"agree": 0, "disagree": 4, "too_close_to_tell": 2}, "mean_difference": -2.57, "mean_absolute_difference_as_percent_of_the_mean_size": 19.5, "mean_absolute_difference_in_changes_between_members_as_percent_of_their_mean_size": 182.4}, "r²SCAN-D4 against ωB97M-V": {"on_each_member's_sign": {"agree": 4, "disagree": 0}, "on_each_pair's_order": {"agree": 3, "disagree": 1, "too_close_to_tell": 2}, "mean_difference": -2.62, "mean_absolute_difference_as_percent_of_the_mean_size": 19.8, "mean_absolute_difference_in_changes_between_members_as_percent_of_their_mean_size": 83.5}}}, {"quantity": "pKa, with no outer waters", "methods_and_checks": ["Single points in def2-TZVPD and SMD water, with any CCSD(T) in a local approximation (DLPNO) and near its basis limit, on B3LYP-D4's structures and vibrations of the lowest forms that a learned potential proposed, at 25 °C. Each species' form was chosen by ωB97M-V, allowing for outer waters, and so needn't be its lowest without them, or in another method. Against 184 pKa values of complexes and oxoacids that were measured, or follow from measured constants, ωB97M-V's values with no outer waters were 3.7 powers of ten off on average (61% of their mean size), with a mean error of −1.6. The other methods' average misses were: PBE0-D3(BJ) 3.7, r²SCAN-D4 3.6, LC-ωPBE-D3(BJ) 3.8, CCSD(T) 4.3 (on 98). Between like-charged cases that differ only in the ion or the ligand, the 1583 changes were off by 91% of their measured mean size, and 87% of the 1256 of a power of ten or more had the right sign. Within one oxidation state, the 564 changes were off by 118% of their measured mean size, and 85% of the 363 of a power of ten or more had the right sign. The check of ωB97M-V, whose marks were 2 powers of ten, 50% and 85%, was missed. "], "members": [{"member": "catecholate", "note": "[Ce(C₆H₄O₂)₂(H₂O)₄]⁻ ⇌ [Ce(C₆H₄O₂)₂(OH)(H₂O)]²⁻ + 2 H₂O + H⁺.", "ωB97M-V": 11.5, "PBE0-D3(BJ)": 12.8, "r²SCAN-D4": 12.9, "LC-ωPBE-D3(BJ)": 12.8}, {"member": "malonate", "note": "[Ce(C₃H₂O₄)₂(H₂O)₄]⁻ ⇌ [Ce(C₃H₂O₄)₂(OH)(H₂O)₂]²⁻ + H₂O + H⁺.", "ωB97M-V": 12.0, "PBE0-D3(BJ)": 14.2, "r²SCAN-D4": 13.1, "LC-ωPBE-D3(BJ)": 14.2}, {"member": "oxalate", "note": "[Ce(C₂O₄)₂(H₂O)₄]⁻ ⇌ [Ce(C₂O₄)₂(OH)(H₂O)₂]²⁻ + H₂O + H⁺.", "ωB97M-V": 12.8, "PBE0-D3(BJ)": 13.7, "r²SCAN-D4": 13.5, "LC-ωPBE-D3(BJ)": 14.3}, {"member": "sulfate", "note": "[Ce(SO₄)₂(H₂O)₆]⁻ ⇌ [Ce(SO₄)₂(OH)(H₂O)₅]²⁻ + H⁺.", "ωB97M-V": 13.6, "PBE0-D3(BJ)": 14.8, "r²SCAN-D4": 14.2, "LC-ωPBE-D3(BJ)": 15.8}], "agreement": {"margin": 0.5, "all methods": {"on_each_member's_sign": {"agree": 4, "disagree": 0}, "on_each_pair's_order": {"agree": 4, "disagree": 0, "too_close_to_tell": 2}}, "PBE0-D3(BJ) against ωB97M-V": {"on_each_member's_sign": {"agree": 4, "disagree": 0}, "on_each_pair's_order": {"agree": 4, "disagree": 0, "too_close_to_tell": 2}, "mean_difference": 1.4, "mean_absolute_difference_as_percent_of_the_mean_size": 11.2, "mean_absolute_difference_in_changes_between_members_as_percent_of_their_mean_size": 56.3}, "r²SCAN-D4 against ωB97M-V": {"on_each_member's_sign": {"agree": 4, "disagree": 0}, "on_each_pair's_order": {"agree": 4, "disagree": 0, "too_close_to_tell": 2}, "mean_difference": 0.95, "mean_absolute_difference_as_percent_of_the_mean_size": 7.6, "mean_absolute_difference_in_changes_between_members_as_percent_of_their_mean_size": 39.4}, "LC-ωPBE-D3(BJ) against ωB97M-V": {"on_each_member's_sign": {"agree": 4, "disagree": 0}, "on_each_pair's_order": {"agree": 4, "disagree": 0, "too_close_to_tell": 2}, "mean_difference": 1.8, "mean_absolute_difference_as_percent_of_the_mean_size": 14.4, "mean_absolute_difference_in_changes_between_members_as_percent_of_their_mean_size": 47.9}}}]}